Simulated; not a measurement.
{"property": "core-level binding energies and their shifts (XPS)", "surface": "fluorinated wurtzite ZnO(10-10), with 11.9 F per nm²", "species": "AlCl3 (aluminium trichloride), after a reaction on the surface. It is split into AlCl2 (bonded to the surface's F and O) and Cl (bonded to the surface's Zn). Within the adsorbate 1 Al–Cl bond opened. Within the slab 1 Zn–O and 2 Zn–F bonds opened and 2 Zn–F and 1 Zn–O bonds formed.", "structure_from": "r²SCAN+rVV10 in our DFT code relaxed it, after a search with a learned potential. That search was for the whole adsorbate and met this product on the way, so other products may lie lower, and the barrier to it wasn't calculated.", "series": ["Core levels of the products of the adsorption of the methylaluminium chlorides on fluorinated wurtzite ZnO(10-10), with 11.9 F per nm², changing the number of Cl", "Core levels of the products of the adsorption of compounds of Al on fluorinated wurtzite ZnO(10-10), with 11.9 F per nm², changing the ligands", "Core levels of the products of the adsorption of AlCl3 on fluorinated crystalline oxides, changing the oxide", "Core levels of the products of the adsorption of AlCl3 on wurtzite ZnO(10-10), changing how the surface is ended"], "slab": "The slab was cut from the bulk crystal, with 4 bilayers, of which the lowest 2 are held. Some of the top layer's O were each exchanged for two F, at places that were sought with the learned potential PET-MAD and ranked in r²SCAN+rVV10. That layer is an oxyfluoride, with about a quarter of the F below the surface. Its back has the same ending, which is held too. Here its cell has 32 F, 64 Zn, 48 O, Al and 3 Cl in all, on 1.34 nm², which makes 0.75 of the added species per nm². The clean face is metastable, as a rearranged form of a slab of 144 atoms lies about 1.6 eV lower in r²SCAN+rVV10.", "definition": "A binding energy is the energy that takes one electron out of that atom's core shell, with the other electrons relaxed and the nuclei held, as in the main line of an X-ray photoelectron spectrum (XPS). It counts from the clean face's vacuum level, with the substrate's own lines held where they are on the clean face, as spectra are aligned in practice. A measured spectrum counts from the sample's Fermi level, and so lies several eV lower, so it's the distances between the lines here, the substrate's included, that compare with one. A shift is this line less the other, so that a positive one is a higher binding energy. Its initial-state part is the change in the depth of the shell's Kohn–Sham level without a hole, and its final-state part is the rest, which is negative where the hole is better screened. Satellites, multiplets and vibrations are left out.", "method": "Plane-wave PAW DFT in VASP 6.6.1, in r²SCAN, HSE06 and PBEsol, all on that one structure, with a cutoff of 450 eV, real-space projectors, Gaussian smearing of 0.05 eV, the Γ point, and the Coulomb kernel cut off across the vacuum. The PAW files are F, Zn, O, Al_GW and Cl_GW. Each energy is the difference of two self-consistent total energies, with and without the hole (ΔSCF). The hole is spherical and has no spin, and the rest of the core is frozen. The runs have no spin. The electron leaves the slab. Our own classical correction turns the thin slab, with a hole in every cell, into a thick solid with one hole. It treats the hole as a charge in a layered dielectric (after Komsa and Pasquarello, Phys. Rev. Lett. 110, 095505, 2013), whose permittivity is the slab's own answer to a field in r²SCAN. With a hole the bands' fillings are held, with few or no empty bands, so VASP's warnings of too few bands and of their order are expected. The energy is minimised until a step gains under 3 meV, or for at most 16 steps (twice, if those still gain over 30), in PBEsol from the ground state's orbitals, and then in each other functional from the last one's. That aims at the state which grows out of the ground state, though where the hole pulls an empty level down, electrons can drift into it. Charges are Bader's, from critic2, and count the hole's own. They're only a rough guide to a shift, since a hole makes its atom's basin swell, and the border between two atoms of one element moves easily. So a species' gain of Bader electrons overstates what the hole draws from the slab, most of all where its atom is bonded to the surface. A bond here is a distance within about 0.4 Å of the sum of two covalent radii.", "scale": "The calculation gives only differences, so each functional is made to match one measured line of each element, which no shift depends on: Al 2p3/2 at 72.7 eV from the Fermi level in aluminium (as given by Preobrajenski et al., 2021), with HSE06 made to match r²SCAN on AlCl3 gas instead; Cl 2p3/2 at 207.39 eV in HCl gas (as given by Beach, 1985); O 1s at 539.9 eV in H2O gas (as given by Ozaki et al., 2016); Zn 2p3/2 at 1021.8 eV from the Fermi level in zinc (as given by the X-Ray Data Booklet), with HSE06 made to match r²SCAN on ZnMe2 gas instead; F 1s at 694.31 eV in HF gas (as given by Beach, 1985). ", "known_errors": "Our lab check was on OH, water and small molecules on oxides, half of them on TiO₂. r²SCAN missed 14 measured shifts between two lines of one element in one sample by 0.30 eV on average, or 11% of their mean size (HSE06 by 0.31 eV and PBEsol by 0.29 eV), and by 1.1 at most, and had the right sign in 14 of the 14 of 0.2 eV or more. It missed 4 distances between lines of unlike elements by 0.34 eV on average, or 0.16% (HSE06 by 0.26 eV and PBEsol by 0.53 eV), and by 0.5 at most. That met our own marks. It had no case like this one, with such a species on this sort of substrate, so these values' errors may be larger. The scale of Al and Zn is set in a metallic crystal, and carries over to other materials less well. On such scales r²SCAN's binding energies of gases were off from measurements by -0.1 to +0.1 eV for Sn, -1.2 to -0.3 eV for Ti, -1.1 to -0.3 eV for Cr, +0.3 to +0.4 eV for Fe and +0.2 to +0.9 eV for Co (at most 0.3%), and no other element was tested. A distance between such a line and another element's has that error too, and shifts between like compounds should be surer. On the molecules by which we chose the PAW files, r²SCAN's shifts differed on average from those of all-electron PySCF, whose whole core relaxes, by 0.15 eV for Al (6%; 6 molecules; 0.09 eV in the final-state part alone), 0.09 eV for Cl (3%; 7 molecules; 0.03 eV in the final-state part alone), 0.03 eV for O (2%; 8 molecules; 0.05 eV in the final-state part alone), 0.14 eV for Zn (6%; 3 molecules; 0.29 eV in the final-state part alone) and 0.03 eV for F (3%; 8 molecules; 0.01 eV in the final-state part alone). In tests on a few insulators and semiconductors, a line moved by 0.03 eV on average and 0.16 at most with the holes twice as far apart, at the same coverage (21 holes, in PBEsol); by 0.03 eV on average and 0.10 at most with a thicker slab (9 holes, in PBEsol); by 0.01 eV on average and 0.08 at most with a finer k-mesh (15 holes, in PBEsol); by 0.03 eV on average and 0.13 at most with a cutoff of 600 eV and exact projectors (9 holes, in r²SCAN). Between our thin slabs of one compound, the distance of the substrate's own lines from each other varies by up to about 0.4 eV (0.7 in SrTiO₃). No shift of a surface species from a free molecule was checked against measurements, and such a one also has the error of the face's vacuum level. The lines are for this coverage, and include the field of the species in the other cells. In three PBEsol tests outside metals, a quarter of the coverage moved a line by 0.14 to 0.37 eV, or 14 to 27% of the species' change to the vacuum level. A line also depends on its structure: bonds 0.02 Å shorter moved one molecule's Hf 4f by 0.22 eV.", "not_calculated": "The lines of 6 further sorts of atom in or beside the species.", "substrate": {"about": "Its own lines are of a hole on one atom near the clean slab's middle, which is only 6 Å under its outermost atoms, moved by their initial-state shifts to the mean of that element's atoms there.", "binding_energy_eV": {"Zn 2p3/2": {"r²SCAN": 1027.9, "HSE06": 1028.14, "PBEsol": 1027.7}, "O 1s": {"r²SCAN": 537.17, "HSE06": 537.24, "PBEsol": 537.19}}, "standard_deviation_of_those_atoms'_levels_in_r²SCAN_eV": {"Zn": 0.08, "O": 0.09}, "electronic_permittivity_in_the_slab's_middle_in_r²SCAN": 4.2, "change_of_the_vacuum_level_from_the_clean_face's_in_r²SCAN_eV": 0.06}, "lines": [{"line": "Al 2p3/2", "atom": "Al1", "which_is": "Al in AlCl2, bonded to 2 Cl, and to F and O of the surface", "atoms_like_it_with_itself": 1, "bond_lengths_ang": {"Cl": [2.08, 2.16], "surface F": [1.75], "surface O": [1.78]}, "height_over_the_clean_face's_outermost_heavy_atom_ang": 0.1, "binding_energy_eV": {"r²SCAN": 81.26, "HSE06": 81.35, "PBEsol": 80.9}, "shifts": [{"from": "free AlCl3's Al bonded to 3 Cl", "eV": {"r²SCAN": -1.38, "HSE06": -1.29, "PBEsol": -1.51}, "initial-state_part_in_r²SCAN_eV": -0.3, "final-state_part_in_r²SCAN_eV": -1.08}], "in_r²SCAN": {"bader_charge_without_and_with_the_hole_e": [2.44, 2.75], "species'_gain_of_bader_electrons_with_the_hole": 0.29, "correction_for_the_hole's_images_already_included_eV": 2.78}}, {"line": "Cl 2p3/2", "atom": "Cl2", "which_is": "Cl, bonded to 2 Zn of the surface", "atoms_like_it_with_itself": 1, "bond_lengths_ang": {"surface Zn": [2.27, 2.29]}, "height_over_the_clean_face's_outermost_heavy_atom_ang": -0.1, "binding_energy_eV": {"r²SCAN": 205.59, "HSE06": 205.69, "PBEsol": 205.48}, "shifts": [{"from": "free AlCl3's Cl bonded to Al", "eV": {"r²SCAN": -0.84, "HSE06": -0.74, "PBEsol": -0.97}, "initial-state_part_in_r²SCAN_eV": 0.81, "final-state_part_in_r²SCAN_eV": -1.65}], "in_r²SCAN": {"bader_charge_without_and_with_the_hole_e": [-0.58, 0.07], "species'_gain_of_bader_electrons_with_the_hole": 0.32, "correction_for_the_hole's_images_already_included_eV": 2.68}}, {"line": "Cl 2p3/2", "atom": "Cl3", "which_is": "Cl in AlCl2, bonded to Al", "atoms_like_it_with_itself": 1, "bond_lengths_ang": {"Al": [2.08]}, "height_over_the_clean_face's_outermost_heavy_atom_ang": 1.6, "binding_energy_eV": {"r²SCAN": 205.13, "HSE06": 205.23, "PBEsol": 205.04}, "shifts": [{"from": "free AlCl3's Cl bonded to Al", "eV": {"r²SCAN": -1.3, "HSE06": -1.2, "PBEsol": -1.4}, "initial-state_part_in_r²SCAN_eV": -0.29, "final-state_part_in_r²SCAN_eV": -1.01}], "in_r²SCAN": {"bader_charge_without_and_with_the_hole_e": [-0.78, 0.05], "species'_gain_of_bader_electrons_with_the_hole": 0.17, "correction_for_the_hole's_images_already_included_eV": 2.95}}, {"line": "Cl 2p3/2", "atom": "Cl4", "which_is": "Cl in AlCl2, bonded to Al", "atoms_like_it_with_itself": 1, "bond_lengths_ang": {"Al": [2.16]}, "height_over_the_clean_face's_outermost_heavy_atom_ang": 0.4, "binding_energy_eV": {"r²SCAN": 205.54, "HSE06": 205.65, "PBEsol": 205.4}, "shifts": [{"from": "free AlCl3's Cl bonded to Al", "eV": {"r²SCAN": -0.89, "HSE06": -0.78, "PBEsol": -1.04}, "initial-state_part_in_r²SCAN_eV": 0.49, "final-state_part_in_r²SCAN_eV": -1.38}], "in_r²SCAN": {"bader_charge_without_and_with_the_hole_e": [-0.77, 0.01], "species'_gain_of_bader_electrons_with_the_hole": 0.17, "correction_for_the_hole's_images_already_included_eV": 2.8}}, {"line": "O 1s", "atom": "O5", "which_is": "surface O bonded to 2 Zn, and to Al of the species", "atoms_like_it_with_itself": 1, "bond_lengths_ang": {"Zn": [1.88, 1.96], "species Al": [1.78]}, "height_over_the_clean_face's_outermost_heavy_atom_ang": -1.6, "binding_energy_eV": {"r²SCAN": 537.6, "HSE06": 537.67, "PBEsol": 537.54}, "shifts": [{"from": "the substrate's own line", "eV": {"r²SCAN": 0.42, "HSE06": 0.43, "PBEsol": 0.34}, "initial-state_part_in_r²SCAN_eV": -0.1, "final-state_part_in_r²SCAN_eV": 0.52}], "in_r²SCAN": {"bader_charge_without_and_with_the_hole_e": [-1.41, -0.85], "correction_for_the_hole's_images_already_included_eV": 2.57}}, {"line": "Zn 2p3/2", "atom": "Zn6", "which_is": "surface Zn bonded to 3 F and O, and to Cl of the species", "atoms_like_it_with_itself": 1, "bond_lengths_ang": {"F": [1.93, 2.09, 2.09], "O": [2.03], "species Cl": [2.29]}, "height_over_the_clean_face's_outermost_heavy_atom_ang": -1.4, "binding_energy_eV": {"r²SCAN": 1028.64, "HSE06": 1028.87, "PBEsol": 1028.34}, "shifts": [{"from": "the substrate's own line", "eV": {"r²SCAN": 0.74, "HSE06": 0.74, "PBEsol": 0.64}, "initial-state_part_in_r²SCAN_eV": 0.09, "final-state_part_in_r²SCAN_eV": 0.65}], "in_r²SCAN": {"bader_charge_without_and_with_the_hole_e": [1.38, 1.97], "correction_for_the_hole's_images_already_included_eV": 2.56}}, {"line": "F 1s", "atom": "F7", "which_is": "surface F bonded to Zn, and to Al of the species", "atoms_like_it_with_itself": 1, "bond_lengths_ang": {"Zn": [2.03], "species Al": [1.75]}, "height_over_the_clean_face's_outermost_heavy_atom_ang": 0.1, "binding_energy_eV": {"r²SCAN": 692.42, "HSE06": 692.46, "PBEsol": 692.2}, "in_r²SCAN": {"bader_charge_without_and_with_the_hole_e": [-0.84, -0.05], "correction_for_the_hole's_images_already_included_eV": 2.73}}, {"line": "Zn 2p3/2", "atom": "Zn8", "which_is": "surface Zn bonded to 2 F and 2 O, and to Cl of the species", "atoms_like_it_with_itself": 1, "bond_lengths_ang": {"F": [1.91, 2.05], "O": [2.05, 2.23], "species Cl": [2.27]}, "height_over_the_clean_face's_outermost_heavy_atom_ang": -1.2, "binding_energy_eV": {"r²SCAN": 1028.37, "HSE06": 1028.58, "PBEsol": 1028.1}, "shifts": [{"from": "the substrate's own line", "eV": {"r²SCAN": 0.47, "HSE06": 0.45, "PBEsol": 0.4}, "initial-state_part_in_r²SCAN_eV": -0.07, "final-state_part_in_r²SCAN_eV": 0.54}], "in_r²SCAN": {"bader_charge_without_and_with_the_hole_e": [1.35, 1.94], "correction_for_the_hole's_images_already_included_eV": 2.59}}], "agreement_of_the_functionals": {"shifts_whose_sign_they_agree_on": 7, "shifts_whose_sign_they_disagree_on": 0, "their_mean_span": "0.16 eV, or 19% of the shifts' mean size"}, "clean_face's_top_atoms'_binding_energies_in_r²SCAN_eV": ["F bonded to 2 Zn, 0.0 Å deep: 690.70", "Zn bonded to 2 O and 2 F, 1.2 Å deep: 1028.17", "O bonded to 3 Zn, 1.8 Å deep: 536.53", "F bonded to 3 Zn, 1.9 Å deep: 691.98", "Zn bonded to 3 F and O, 1.4 Å deep: 1028.73", "Zn bonded to 3 O and F, 2.6 Å deep: 1027.94", "O bonded to 4 Zn, 2.6 Å deep: 536.99", "F bonded to 2 Zn, 0.6 Å deep: 691.15"], "structure": {"about": "In Å, with z along the outward normal. The atoms with lines are numbered, and the rest of the species and the slab's nearest atoms follow.", "cell_ang": [[12.903, 0.0, 0.0], [0.0, 10.392, 0.0], [0.0, 0.0, 25.0]], "atoms": ["Al1 0.00 0.00 0.00", "Cl2 -1.87 3.08 -0.25", "Cl3 -1.49 0.09 1.45", "Cl4 1.73 1.25 0.33", "O5 -0.39 0.11 -1.73", "Zn6 -3.78 3.25 -1.50", "F7 0.71 -1.60 -0.06", "Zn8 -0.04 3.93 -1.29", "Zn -1.92 0.53 -2.74", "F 1.51 4.25 -0.22", "F -5.12 3.40 -0.11", "Zn 1.11 0.94 -2.68", "O -5.39 2.82 -2.66", "Zn -0.39 -2.52 -1.51", "O -0.33 5.91 -1.74", "F -0.93 3.77 -3.14", "F -2.85 2.22 -3.07", "F -3.54 5.22 -2.16", "O 1.42 2.83 -2.57", "Zn 2.87 8.46 -1.69", "O 1.34 7.99 -2.67", "Zn 2.82 3.30 -1.31", "Zn 1.25 6.02 -2.83", "Zn -6.66 3.60 -1.27", "F -2.11 -2.24 -0.60", "Zn -1.79 5.72 -2.95", "F 2.89 10.41 -2.23", "Zn -5.34 0.89 -2.72", "O 1.18 0.23 -4.53", "F -3.66 -0.05 -1.95", "O -1.98 0.15 -4.67", "F -1.92 7.86 -3.08"]}, "run_times": ["the ground state of a slab in VASP, in PBEsol and then r²SCAN and then HSE06, with its answer to a field (148 atoms): 4,072 s on 16 vCPUs (AMD EPYC).", "a core hole of a slab in VASP, in PBEsol and then r²SCAN and then HSE06, 8 runs (148 atoms): 2,192 to 3,321 s each on 16 vCPUs (AMD EPYC, Intel Xeon)."]}